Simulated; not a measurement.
{"formula": "Cs2LiScAt6", "space_group": "Fm-3m", "property": "effective masses", "method": {"name": "r²SCAN+rVV10 without spin–orbit coupling or phonons, as the bare bands' conductivity masses, averaged over each edge's carriers at 300 K", "program": "The DFT code and BoltzTraP2 26.3.1", "known_error": "Without spin–orbit coupling, masses in compounds of Tl, Pb, Bi, Po or At can be far off, and in our tests on two lead chalcogenides were about four times the measured ones or more."}, "notes": ["The distance to the next band is the least at one k-point, among the states within 0.1 eV of the edge.", "Spin–orbit coupling on its heavy atoms can change the masses markedly.", "Spin–orbit coupling splits a degenerate valence top, and in our tests on nine cubic crystals made the holes' density-of-states mass 1.8 times lighter.", "The remaining notes are on the crystal's structure and ground state.", "Nearly all the compounds of At from which the hull is built are copies of like elements' compounds, so a missing competing phase is likelier than usual.", "Spin–orbit coupling, left out unless a result names it, is strong in At. In our r²SCAN tests it raised four astatides' formation energies by 0.2 eV per At atom, lowered KAtF₄'s by as much, and narrowed the astatides' gaps by up to 0.9 eV.", "The gap in r²SCAN+rVV10 is typically 20 to 30% too narrow, by our tests.", "With spin–orbit coupling a gap in r²SCAN+rVV10 is usually too narrow, so it needn't be nearer the real one than the gap without."], "caution": "Some of these results are doubtful; see the notes after them.", "structure": {"cell": {"a": 11.98}, "sites": [["Cs", "8c", 0.25, 0.25, 0.25], ["Li", "4a", 0, 0, 0], ["Sc", "4b", 0.5, 0.5, 0.5], ["At", "24e", 0.2523, 0, 0]], "relaxed_in": "r²SCAN+rVV10", "starting_structure": "a guess, made by putting other elements into a known structure and scaling its cell"}, "values": {"electron_mass_mₑ": 2.3, "electron_density_of_states_mass_mₑ": 8.1, "effective_density_of_conduction_states_at_300_K_per_cm3": 5.8e+20, "conduction_bottom_at": "X", "distance_to_the_next_conduction_band_eV": 0.0, "hole_mass_mₑ": 0.95, "hole_density_of_states_mass_mₑ": 3.7, "effective_density_of_valence_states_at_300_K_per_cm3": 1.8e+20, "valence_top_at": "Γ", "distance_to_the_next_valence_band_eV": 0.0}, "ground_state": {"method": "r²SCAN+rVV10", "program": "dft", "energy_above_hull_meV_per_atom": 19, "magnetic_order": "none"}, "notes_on_the_results": {"notes": ["Three bands meet at the valence top, to within 5 meV.", "HSE06 puts the conduction bottom at Γ, so the electrons' masses may differ from these."]}, "run_times": {"this_property": ["r²SCAN+rVV10 single point with band energies, 2 runs (10 atoms, 3×3×3 k-mesh): 11 s (bands at 10 k-points) and 11 s (bands at 1 k-point) on 4 vCPUs (AMD EPYC).", "r²SCAN+rVV10 single point with band energies, 5 runs (10 atoms, 3×3×3 k-mesh): from 8 s (bands at 41 k-points) to 29 s (bands at 320 k-points) on 16 vCPUs (AMD EPYC), summing to 91 s.", "BoltzTraP2, band interpolation and Boltzmann transport (10 atoms, 10 bands, 253 irreducible k-points): 7 s on 4 vCPUs (AMD EPYC).", "Together these used 26 vCPU-minutes."]}}